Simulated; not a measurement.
{"formula": "AlTi4N3", "space_group": "P6_3/mmc", "property": "relaxed structure and ground state", "method": {"name": "PBE+D3", "program": "dft", "in_general": "The crystal is relaxed with density functional theory in a plane-wave PAW code, using PBE+D3, with spin. That is PBE, a GGA functional, with the D3(BJ) correction for dispersion forces. DFT starts from a learned potential's guess (PET-MAD or PET-OMat) where that lies near the starting structure, and from the starting structure too where the guess goes far. A few collinear magnetic orders are tried wherever a moment survives, and the relaxation keeps the starting symmetry unless such an order lowers it. All this is at 0 K, for perfectly ordered crystals, without zero-point energy, spin–orbit coupling or a Hubbard U."}, "structure": {"cell": {"a": 2.96, "c": 23.202}, "sites": [["Al", "2c", "1/3", "2/3", 0.25], ["Ti", "4e", 0, 0, 0.1549], ["Ti", "4f", "1/3", "2/3", 0.054], ["N", "2a", 0, 0, 0], ["N", "4f", "1/3", "2/3", 0.6058]], "relaxed_in": "PBE+D3", "starting_structure": "a measured one from the Crystallography Open Database", "before_relaxation": {"space_group": "P6_3/mmc", "cell": {"a": 2.991, "c": 23.396}, "sites": [["Al", "2c", "1/3", "2/3", 0.25], ["Ti", "4e", 0, 0, 0.1547], ["Ti", "4f", "1/3", "2/3", 0.0542], ["N", "2a", 0, 0, 0], ["N", "4f", "1/3", "2/3", 0.605]]}}, "values": {"volume_Å3_per_atom": 11.01, "density_g_per_cm3": 4.91, "formation_energy_eV_per_atom": -1.575, "band_gap_eV": 0.0, "magnetic_order": "none"}, "measured": ["Measured at an unlisted temperature: a = 2.991 Å and c = 23.396 Å (Rawn et al., Materials Research Bulletin 35, 1785, 2000; COD 1526338). The relaxed volume is 2.9% smaller. In the measured cell, the relaxed fractional coordinates put every atom within 0.02 Å of its measured place."], "notes_on_the_results": {"notes": ["Relaxed AlTi₄N₃: space group P6_3/mmc, 16 atoms in the primitive cell, 11.01 Å³ per atom, 4.91 g/cm³", "Neighbours: Al has 6 Ti at 2.79 Å and 6 Al at 2.96 Å [anticuboctahedron]. Ti1 has 3 N at 2.05 Å, 3 Al at 2.79 Å and 9 Ti (3 at 2.90 and 6 at 2.96 Å). Ti2 has 6 N (3 at 2.09 and 3 at 2.12 Å) and 12 Ti (3 at 2.90, 6 at 2.96 and 3 at 3.03 Å) [TiN₆ octahedron]. N1 has 6 Ti at 2.12 Å. N2 has 6 Ti (3 at 2.05 and 3 at 2.09 Å).", "Formation energy: −1.575 eV per atom, from fcc Al (space group Fm-3m), ω-Ti (space group P6/mmm; PBE+D3 puts this form 15 meV per atom lower than hcp Ti) and N₂ molecules.", "Magnetism: no moments. No lower state came from starting with parallel spins.", "Band gap (PBE+D3): none, as the valence and conduction bands overlap, by at least 0.34 eV. The density of states at the Fermi level, averaged over about 0.1 eV, is 0.15 per eV per atom."]}, "run_times": {"this_calculation": ["PBE+D3 single point, 5 runs (16 atoms): from 7 s (64 k-points, spin-polarised) to 47 s (288 k-points, spin-polarised, light settings) on 4 vCPUs, summing to 82 s.", "PBE+D3 relaxation (16 atoms, 294 k-points, 6 steps): 44 s on 4 vCPUs (AMD EPYC).", "PBE+D3 single point with band energies, 2 runs (16 atoms, 338 k-points): 7 s (bands at 122 k-points) and 16 s (bands at 363 k-points) on 16 vCPUs (AMD EPYC).", "PBE+D3 single point with band energies, 2 runs (16 atoms, 338 k-points): 6 s (bands at 28 k-points) and 7 s (bands at 24 k-points) on 4 vCPUs (AMD EPYC).", "s-dftd3, D3 dispersion energies at several volumes (16 atoms): 1 s on 4 vCPUs (AMD EPYC).", "Together these used 15 vCPU-minutes."]}}